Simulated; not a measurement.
{"material": "HfO2 with Gd on 6.25% of the cation sites and compensating vacancies on 1.56% of the O sites, as a (111) film at +2% biaxial strain", "series": ["Fluorite oxides with 2 Gd on cation sites and 1 anion vacancy, in a cell of 32 formula units, as a (111) film at +2% strain: the host changes", "HfO2 with 2 X on cation sites and 1 anion vacancy, in a cell of 32 formula units, as a (111) film at +2% strain: the element X changes", "HfO2 with 2 Gd on cation sites and 1 anion vacancy, in a cell of 32 formula units, as a (111) film: the strain changes", "HfO2 with 2n Gd on cation sites and n anion vacancies, in a cell of 32 formula units, as a (111) film at +2% strain: the number n changes"], "method": "Plane-wave PAW DFT in our DFT code, with static nuclei, in a neutral periodic cell of 32 formula units, Hf30Gd2O63. Structures were searched with the learned potential PET-MAD, which also proposed the steps, and relaxed on r²SCAN+rVV10's forces at the k-point (¼, ¼, ¼). Values in r²SCAN, PBEsol and LDA are each relaxed again in that functional, on its own lattice, and HSE06's are single points on the r²SCAN+rVV10 structures. Energies, gaps and charges are taken on four k-points that include Γ, after a search for lower electronic states, which also tries spin in the main method, and in the others if the gap is narrow. A gap is between the last filled and the first empty level there, a defect's included. The smooth cutoff is centred at 570 eV, or 510 eV in HSE06. The film is a bulk cell with no surfaces, whose plane is held at this strain from the same composition's stress-free polar phase (positive is tensile). It can stretch and shear out of that plane. The polar phase's long axis is a, its polar and spacer layers alternate along b, and its polar axis is c. Space groups are those of the pure oxides. The starting state was tested for a plateau by relaxing its atoms further, towards 0.001 eV/Å, and then its cell if they moved, and any fall of over 0.5 meV per formula unit was kept. The reversed states and any minimum on a route weren't tested so. The cations are in one fixed quasi-random arrangement. The 4f shell of Gd is held in the core. Coordinations are Hoppe's effective ones, with their weighted bond lengths. The dopants' and vacancies' sites aren't searched again in the reversed state, so it can differ in energy. Uniform reversal is a climbing elastic band on which the rows of anions along c are held in step, as is the ions' net shift along a and b. The atoms are otherwise free. A barrier is its top over the starting state. That top wasn't tested for a second unstable direction, so a lower way may lie beside it. The polarisation is half the charge that a reversal moves along c, by Berry phases. Those phases, and the images' and the reversed state's energies, are at (¼, ¼, ¼). The steepest slope is the field along c at which the band's own path would run downhill throughout. Nothing is relaxed in a field, so it only estimates the intrinsic coercive field. Real films switch by nuclei and moving walls, at lower fields. The free path holds no atoms, and its barrier depends on the cell's size. It was searched with PET-MAD, on which its way between the saddles rests. The other methods have only the saddle that is highest in the main one.", "known_errors": ["The checks against measurements give mean differences, for r²SCAN+rVV10 unless another method is named. Our marks were set beforehand. A value's is in brackets, and changes between compositions or stresses have to be within 50% of their size, with 80% going the right way.", "The polarisation by the tetragonal route, against spontaneous ones inferred from Y-doped HfO2 films: 12% off on 3 values (mark 20%). This met our marks.", "That polarisation, against √3 times the remanent one of (111) HfO2 films with Ce, Y or Zr: 2.1 times as large on 5 values (mark 20%); the changes are 46% off; 2 of 2 go the right way. This missed our marks. A remanent value counts only the part of a film that is polar and switches.", "The steepest slope of a uniform reversal's energy against its polarisation, on the route where it's least, against the coercive fields along c of (111) HfO2 films with Ce, Y or Zr: 7.7 times as large on 5 values (mark 50%). This missed our marks. Films switch by nuclei and moving walls.", "Barriers have no measured values. Other dopants weren't checked, nor the effects of vacancies or strain.", "VASP's r²SCAN+rVV10 differs by 4% on 22 barriers (of 74 meV per formula unit on average).", "In undoped crystals, on 24 barriers (of 106 meV per formula unit on average), the differences from the RPA are 5% for r²SCAN+rVV10, 7% for r²SCAN, 5% for PBEsol, 9% for LDA and 12% for HSE06.", "The free path is searched twice, the second time harder, and the lower sound one is kept. ", "Our DFT code warns that the Berry phases' mesh is coarse, but 2×2×4 k-points changed 15 polarisations by 0.3% at most.", "Another quasi-random arrangement of the dopants changed 48 uniform barriers by 11% on average, and 37 meV per formula unit at most."], "starting_state": {"r²SCAN+rVV10": {"a_b_c_A": [5.293, 5.081, 5.11], "angles_deg": [91.4, 91.5, 91.3], "volume_per_cation_site_A3": 34.32, "by_element": {"Gd": {"coordination": 6.4, "bond_A": 2.309, "bader_charge_e": 2.2}, "Hf": {"coordination": 6.6, "bond_A": 2.137, "bader_charge_e": 2.73}, "O": {"coordination": 3.3, "bond_A": 2.144, "bader_charge_e": -1.37}}, "mean_anion_shifts_from_fluorite_A": {"tetragonal_along_a": 0.354, "polar_along_c": 0.251, "antipolar_along_c": 0.256}, "mean_stress_in_the_plane_GPa": 6.5}, "gap_eV": {"r²SCAN+rVV10": 3.89, "HSE06": 5.0}}, "uniform_reversal": {"by the tetragonal structure": {"motion": "The threefold oxygens go back through their fluorite sites, and the same layers end polar.", "polarisation_uC_per_cm2": {"r²SCAN+rVV10": 43.8, "r²SCAN": 41.2, "PBEsol": 44.1, "LDA": 46.9}, "steepest_slope_as_a_field_there_and_back_MV_per_cm": {"r²SCAN+rVV10": [10.3, 10.2], "r²SCAN": [12.9, 9.0], "PBEsol": [10.1, 9.8], "LDA": [10.0, 9.8]}, "r²SCAN+rVV10": {"tetragonal_minimum": "none, so the band may pass by other structures", "polarisation_normal_to_the_film_uC_per_cm2": 24.9, "anions'_mean_travel_against_the_cations_A": 0.494, "effective_charge_of_an_anion_over_that_travel_e": -1.93, "images": {"charge_switched_uC_per_cm2": [0.0, 6.4, 13.8, 23.0, 34.0, 43.2, 46.9, 52.6, 57.9, 67.8, 75.4, 81.7, 87.6], "largest_force_left_eV_per_A": 0.08}}, "top": {"r²SCAN+rVV10": {"a_b_c_A": [5.255, 5.103, 5.084], "angles_deg": [91.4, 92.2, 91.5], "volume_per_cation_site_A3": 34.03, "by_element": {"Gd": {"coordination": 6.9, "bond_A": 2.302, "bader_charge_e": 2.21}, "Hf": {"coordination": 6.2, "bond_A": 2.126, "bader_charge_e": 2.73}, "O": {"coordination": 3.2, "bond_A": 2.135, "bader_charge_e": -1.37}}, "mean_anion_shifts_from_fluorite_A": {"tetragonal_along_a": 0.297, "polar_along_c": -0.071, "antipolar_along_c": -0.076}, "mean_stress_in_the_plane_GPa": 3.3}, "gap_eV": {"r²SCAN+rVV10": 4.03, "HSE06": 5.15}}}, "with the layers changing roles": {"motion": "The spacer layers turn polar as the polar ones turn into spacers. Halfway is the Pbcn structure, or the tetragonal one where the antipolar shift vanishes.", "HSE06_along_the_band": {"about": "The r²SCAN+rVV10 top is image 7, where the start is 0. HSE06 was run on each inner image whose r²SCAN+rVV10 energy over the start is positive and exceeds 80% of HSE06's at that top, and its highest counts as its top. Its own path wasn't relaxed."}, "another_way": "In r²SCAN+rVV10 this band keeps an antipolar shift halfway, as the Pbcn structure does. A second band to the same state, begun by the tetragonal structure, has a barrier of 41.5 meV per formula unit. So this route's other values aren't for the lowest way to that state. It's also under the other routes' barriers to reversal.", "polarisation_uC_per_cm2": {"r²SCAN+rVV10": 42.4, "r²SCAN": 39.6, "PBEsol": 42.4, "LDA": 45.3}, "steepest_slope_as_a_field_there_and_back_MV_per_cm": {"r²SCAN+rVV10": [14.7, 12.7], "r²SCAN": [11.2, 9.9], "PBEsol": [14.5, 12.7]}, "no_field": "In LDA the band takes another way, or is too irregular for one.", "antipolar_shift_near_halfway_A": {"r²SCAN+rVV10": 0.31, "r²SCAN": 0.33, "PBEsol": 0.3, "LDA": 0.09}, "r²SCAN+rVV10": {"polarisation_normal_to_the_film_uC_per_cm2": 24.1, "anions'_mean_travel_against_the_cations_A": 0.477, "effective_charge_of_an_anion_over_that_travel_e": -1.93, "images": {"charge_switched_uC_per_cm2": [0.0, 6.6, 14.0, 21.3, 28.2, 34.4, 41.2, 48.4, 55.3, 62.9, 70.9, 78.4, 84.7], "largest_force_left_eV_per_A": 0.06}}, "top": {"r²SCAN+rVV10": {"a_b_c_A": [5.467, 5.045, 5.172], "angles_deg": [91.1, 88.8, 89.7], "volume_per_cation_site_A3": 35.65, "by_element": {"Gd": {"coordination": 6.0, "bond_A": 2.294, "bader_charge_e": 2.21}, "Hf": {"coordination": 5.7, "bond_A": 2.089, "bader_charge_e": 2.73}, "O": {"coordination": 2.9, "bond_A": 2.097, "bader_charge_e": -1.37}}, "mean_anion_shifts_from_fluorite_A": {"tetragonal_along_a": 0.452, "polar_along_c": -0.024, "antipolar_along_c": 0.293}, "mean_stress_in_the_plane_GPa": 2.0}, "gap_eV": {"r²SCAN+rVV10": 3.99, "HSE06": 5.1}}}, "across the cation planes": {"motion": "The threefold oxygens go on through a plane of cations, by the Pbcm structure. That moves charge the opposite way to the other two routes.", "polarisation_uC_per_cm2": {"r²SCAN+rVV10": 70.3, "r²SCAN": 72.1, "PBEsol": 70.2, "LDA": 69.7}, "steepest_slope_as_a_field_there_and_back_MV_per_cm": {"r²SCAN+rVV10": [19.8, 18.7], "r²SCAN": [20.0, 19.2], "PBEsol": [19.7, 19.0], "LDA": [20.8, 19.8]}, "r²SCAN+rVV10": {"polarisation_normal_to_the_film_uC_per_cm2": 40.0, "anions'_mean_travel_against_the_cations_A": 0.751, "effective_charge_of_an_anion_over_that_travel_e": -2.04, "images": {"charge_switched_uC_per_cm2": [0.0, 8.0, 18.6, 32.0, 49.1, 67.6, 87.7, 105.8, 120.7, 132.4, 140.6], "largest_force_left_eV_per_A": 0.08}}, "top": {"r²SCAN+rVV10": {"a_b_c_A": [5.335, 5.023, 5.05], "angles_deg": [92.8, 91.6, 91.5], "volume_per_cation_site_A3": 33.77, "by_element": {"Gd": {"coordination": 6.3, "bond_A": 2.328, "bader_charge_e": 2.2}, "Hf": {"coordination": 6.1, "bond_A": 2.124, "bader_charge_e": 2.71}, "O": {"coordination": 3.1, "bond_A": 2.12, "bader_charge_e": -1.36}}, "mean_anion_shifts_from_fluorite_A": {"tetragonal_along_a": 0.345, "polar_along_c": 0.605, "antipolar_along_c": 0.603}, "mean_stress_in_the_plane_GPa": 7.4}, "gap_eV": {"r²SCAN+rVV10": 3.93, "HSE06": 4.96}}}}, "easiest_uniform_route": {"r²SCAN+rVV10": "with the layers changing roles", "r²SCAN": "with the layers changing roles", "note": "r²SCAN+rVV10 counts the second band with the layers changing roles. The other methods have only the first bands."}, "r²SCAN+rVV10_structure_at_the_top_by_the_tetragonal_structure": {"cell_A": [[10.509, -0.073, -0.189], [-0.203, 10.201, -0.189], [-0.203, -0.073, 10.166]], "fractional_positions": {"Gd": "0.9887 0.0051 0.0241; 0.2503 0.5042 0.2757", "Hf": "0.9937 0.0037 0.5267; 0.0154 0.2460 0.2764; 0.9984 0.2605 0.7735; 0.9923 0.5097 0.0275; 0.9978 0.4998 0.5235; 0.0144 0.7513 0.2729; 0.0034 0.7503 0.7719; 0.2532 0.9952 0.2714; 0.2524 0.9908 0.7639; 0.2319 0.2346 0.0077; 0.2436 0.2356 0.5259; 0.2524 0.4956 0.7690; 0.2410 0.7490 0.0178; 0.2452 0.7382 0.5263; 0.4880 0.0114 0.0243; 0.4949 0.0085 0.5256; 0.5164 0.2457 0.2780; 0.5033 0.2606 0.7708; 0.5075 0.5156 0.0123; 0.4962 0.5088 0.5219; 0.5120 0.7489 0.2728; 0.5021 0.7619 0.7677; 0.7552 0.0003 0.2703; 0.7536 0.9941 0.7615; 0.7380 0.2455 0.0217; 0.7482 0.2400 0.5222; 0.7558 0.5012 0.2677; 0.7556 0.4989 0.7661; 0.7417 0.7540 0.0146; 0.7488 0.7377 0.5170", "O": "0.1500 0.1275 0.1536; 0.1036 0.1087 0.3963; 0.1469 0.1136 0.6456; 0.0977 0.1360 0.8926; 0.1005 0.3688 0.1354; 0.1579 0.3546 0.3981; 0.0958 0.3672 0.6405; 0.1548 0.3757 0.8886; 0.1426 0.6283 0.1382; 0.1036 0.6185 0.4013; 0.1487 0.6161 0.6491; 0.0926 0.6251 0.8955; 0.1029 0.8680 0.1440; 0.1749 0.8572 0.3838; 0.0953 0.8624 0.6307; 0.1524 0.8688 0.8811; 0.3927 0.1594 0.1372; 0.3560 0.1336 0.3983; 0.3961 0.1270 0.6505; 0.3390 0.1176 0.8964; 0.4208 0.3901 0.3656; 0.3483 0.3791 0.6330; 0.3988 0.3764 0.8978; 0.4008 0.6191 0.1406; 0.3673 0.6473 0.4037; 0.3977 0.6254 0.6484; 0.3458 0.6281 0.8943; 0.3413 0.8954 0.1254; 0.4232 0.8973 0.3703; 0.3508 0.8782 0.6331; 0.4025 0.8817 0.8823; 0.6414 0.1193 0.1473; 0.6075 0.1112 0.3979; 0.6459 0.1240 0.6479; 0.5844 0.1372 0.9013; 0.5767 0.3710 0.1321; 0.6732 0.3539 0.3752; 0.5955 0.3690 0.6291; 0.6519 0.3803 0.8842; 0.6522 0.6241 0.1425; 0.6073 0.6108 0.3927; 0.6487 0.6213 0.6441; 0.5971 0.6352 0.8914; 0.5849 0.8668 0.1282; 0.6707 0.8525 0.3740; 0.5968 0.8708 0.6304; 0.6498 0.8801 0.8833; 0.8835 0.1476 0.1527; 0.8556 0.1250 0.4026; 0.8971 0.1291 0.6477; 0.8349 0.1336 0.8904; 0.8351 0.3964 0.1225; 0.9152 0.3837 0.3777; 0.8484 0.3797 0.6353; 0.9043 0.3864 0.8834; 0.8989 0.6364 0.1470; 0.8563 0.6263 0.3968; 0.8975 0.6269 0.6436; 0.8446 0.6261 0.8977; 0.8354 0.8860 0.1335; 0.9194 0.8857 0.3761; 0.8446 0.8851 0.6214; 0.8908 0.8720 0.8701"}}, "notes_on_the_results": {"doubts": ["In LDA the band with the layers changing roles settled on another way than in r²SCAN+rVV10, so its top (39.3 meV per formula unit) isn't counted as this route's barrier."]}, "run_times": ["tighter r²SCAN+rVV10 relaxations of the phases in our DFT code, 7 runs (95 atoms): 74 to 122 s each on 8 vCPUs (AMD EPYC, AMD EPYC 9755).", "one route's r²SCAN+rVV10 relaxations and elastic bands in our DFT code, with starts and steps from PET-MAD, 4 runs (95 atoms): 1,162 to 1,668 s each on 8 vCPUs (AMD EPYC 9755).", "a search for paths with PET-MAD, and its r²SCAN+rVV10 saddles in our DFT code, 2 runs (95 atoms): 1,865 to 1,997 s each on 16 vCPUs (Intel Xeon 6975P-C, Intel Xeon Platinum 8488C).", "r²SCAN+rVV10 single points in our DFT code, with a search for lower electronic states and Bader charges (95 atoms): 2,308 s on 8 vCPUs (AMD EPYC 9755).", "the phases, bands and saddle relaxed again in r²SCAN, in our DFT code, with steps from PET-MAD (95 atoms): 2,905 s on 8 vCPUs (AMD EPYC 9755).", "tighter r²SCAN relaxations of the phases in our DFT code (95 atoms): 398 s on 8 vCPUs (AMD EPYC 9755).", "r²SCAN single points in our DFT code, with a search for lower electronic states (95 atoms): 1,602 s on 8 vCPUs (AMD EPYC 9755).", "the phases, bands and saddle relaxed again in PBEsol, in our DFT code, with steps from PET-MAD (95 atoms): 2,025 s on 8 vCPUs (AMD EPYC 9755).", "tighter PBEsol relaxations of the phases in our DFT code (95 atoms): 289 s on 8 vCPUs (AMD EPYC 9755).", "PBEsol single points in our DFT code, with a search for lower electronic states (95 atoms): 913 s on 8 vCPUs (AMD EPYC 9755).", "the phases, bands and saddle relaxed again in LDA, in our DFT code, with steps from PET-MAD (95 atoms): 2,481 s on 8 vCPUs (AMD EPYC 9755).", "tighter LDA relaxations of the phases in our DFT code (95 atoms): 224 s on 8 vCPUs (AMD EPYC 9755).", "LDA single points in our DFT code, with a search for lower electronic states (95 atoms): 592 s on 8 vCPUs (AMD EPYC 9755).", "HSE06 single points in our DFT code, with a search for lower electronic states, 2 runs (95 atoms): 79 to 92 s each on one H100.", "r²SCAN+rVV10 single points in our DFT code, with a search for lower electronic states and Berry phases (95 atoms): 2,665 s on 8 vCPUs (AMD EPYC 9755).", "r²SCAN single points in our DFT code, with a search for lower electronic states and Berry phases (95 atoms): 3,251 s on 8 vCPUs (AMD EPYC 9755).", "PBEsol single points in our DFT code, with a search for lower electronic states and Berry phases (95 atoms): 1,771 s on 8 vCPUs (AMD EPYC 9755).", "LDA single points in our DFT code, with a search for lower electronic states and Berry phases (95 atoms): 1,816 s on 8 vCPUs (AMD EPYC 9755).", "r²SCAN+rVV10 single points in our DFT code, with a search for lower electronic states (95 atoms): 323 s on 8 vCPUs (AMD EPYC 9755)."]}